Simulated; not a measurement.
{"formula": "Y4AuGaO", "space_group": "Cmcm", "property": "Bader charges", "method": {"name": "r²SCAN, with Bader's analysis of the density", "program": "our DFT code", "known_error": "In our tests on over 100 crystals, our DFT code's and VASP's mean charges of an element differed by 0.01 e in the median, and by about 0.3 e at most, in perchlorates, where our DFT code's match a calculation with all the electrons."}, "notes": ["A Bader charge is not an oxidation state: in a salt it's usually smaller, and in an alloy it also counts how the atoms share the space.", "Our own script averages the atoms' charges, and gives any maximum of the density on a bond between two like atoms of a non-metal or metalloid to those atoms.", "Electrons between the atoms, as in an electride, count as an atom's unless the density has a maximum there.", "The values leave out spin–orbit coupling."], "caution": "The crystal's structure or ground state is in some doubt; see the notes after the results.", "values": {"mean_charges_e": {"Y": 1.61, "Au": -2.6, "Ga": -2.28, "O": -1.55}, "mean_basin_volumes_Å3": {"Y": 17.1, "Au": 40.2, "Ga": 37.7, "O": 13.2}}, "structure": {"cell": {"a": 6.604, "b": 14.656, "c": 6.595}, "sites": [["Y", "4c", 0, 0.0666, 0.25], ["Y", "4c", 0, 0.427, 0.25], ["Y", "8d", 0.25, 0.25, 0], ["Au", "4c", 0, 0.879, 0.25], ["Ga", "4c", 0, 0.6236, 0.25], ["O", "4c", 0, 0.2546, 0.25]], "relaxed_in": "r²SCAN", "starting_structure": "a calculated one from the Alexandria database"}, "ground_state": {"method": "r²SCAN", "program": "our DFT code", "energy_above_hull_meV_per_atom": 62, "magnetic_order": "none"}, "notes_on_the_results": {"notes": ["The remaining notes are on the crystal's structure and ground state.", "The ground state's bands, in r²SCAN, touch or overlap only slightly, and that functional can close a real gap."]}, "run_times": {"this_property": ["Our DFT code, r²SCAN single point with Bader charges (14 atoms, 288 k-points): 18 s on 16 vCPUs (AMD EPYC)."]}}